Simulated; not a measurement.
{"formula": "Ba3In2O5F2", "space_group": "I4/mmm", "property": "spin–orbit splittings at the band edges", "method": {"name": "r²SCAN with spin–orbit coupling", "program": "dft", "known_error": "In our tests on 11 semiconductors with no atom heavier than tellurium, r²SCAN's split-off energies were typically 5% under the measured ones (in Carrier and Wei, arXiv:cond-mat/0403409), while its gaps are usually too narrow, and its spin splittings have had only one test against measurement (Sakano et al., arXiv:1205.3005)."}, "notes": ["The bands, and so the gap, were made self-consistent with spin–orbit coupling, with no atom moved.", "The crystal has an inversion, which with time reversal keeps every level twofold, so no band's spins are split.", "Coordinates of k are in the reciprocal axes of the conventional cell.", "The remaining notes are on the crystal's structure and ground state.", "The gap of an oxide of Zn, Cd, In or tetravalent Sn in r²SCAN is often half the real one."], "structure": {"cell": {"a": 4.2, "c": 22.723}, "sites": [["Ba", "2a", 0, 0, 0], ["Ba", "4e", 0, 0, 0.1765], ["In", "4e", 0, 0, 0.4081], ["O", "2b", 0, 0, 0.5], ["O", "8g", 0, 0.5, 0.1039], ["F", "4e", 0, 0, 0.2961]], "relaxed_in": "r²SCAN", "starting_structure": "a calculated one from the Materials Project"}, "values": {"r²SCAN_gap_without_the_coupling_eV": 2.43, "r²SCAN_gap_with_the_coupling_eV": 2.43, "valence_top_at": "near k = (0.5, 0.5, 0.05)", "conduction_bottom_at": "Γ", "valence_spin_splitting_meV": 0, "valence_spin_splitting_coefficient_α_eV_Å": 0, "conduction_spin_splitting_meV": 0, "conduction_spin_splitting_coefficient_α_eV_Å": 0}, "ground_state": {"method": "r²SCAN", "program": "dft", "energy_above_hull_meV_per_atom": 10, "magnetic_order": "none"}, "notes_on_the_results": {"notes": ["Without the coupling, neither edge is a threefold level that lies clear of the other bands, so no split-off energy is given."]}, "run_times": {"this_property": ["r²SCAN+SOC single point with band energies (12 atoms, 49 k-points, with a search for the band edges): 50 s on 16 vCPUs (AMD EPYC)."]}}